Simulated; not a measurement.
{"formula": "Sr2CoWO6", "space_group": "P2_1/c", "property": "surface energy and band edges", "of": {"face": "(1 0 -1)", "termination": "O, with O at 0.27 Å and O at 1.18 Å beneath it as cut"}, "method": {"name": "r²SCAN+U (U = 2.3 eV on Co and 3 eV on W) on a slab, with HSE06 for the band edges that are marked so", "program": "dft", "known_error": "Magnets with a gap are untested, and on ten faces of other crystals ionisation energies were on average 0.8 eV too low in r²SCAN and 0.4 eV off in HSE06, and up to 1.7 and 1.1 too low. No slab in those tests had a U."}, "notes": ["The slab was started in the crystal's magnetic order, and no other was tried at the face.", "The band edges are the crystal's own, and leave out the face's states in the gap.", "The moments are sizes, for each element's outermost atoms, however deep those lie. Each is within a sphere whose radius is about 0.4 of its atom's shortest bond, so a change in that bond at the face changes the value by that alone.", "The cut isn't flat, but goes round some atoms.", "The slab is bare and stoichiometric. A learned potential (PET-OMat) chose its cut and starting positions, from which r²SCAN+U relaxed it, with its middle held. A reconstruction may have been missed.", "The values leave out spin–orbit coupling.", "The remaining notes are on the crystal's structure and ground state.", "In our tests on oxides, the gap in r²SCAN with a U missed measured ones by 0.5 eV on average, and was about as often too wide as too narrow.", "r²SCAN+U can choose the wrong magnetic order, or give one to a crystal that really has none."], "caution": "Some of these results are doubtful; see the notes after them.", "structure": {"cell": {"a": 5.621, "b": 5.612, "c": 9.708, "beta": 125.27}, "sites": [["Sr", "4e", 0.253, 0.0199, 0.7499], ["Co", "2a", 0, 0, 0], ["W", "2d", 0.5, 0, 0.5], ["O", "4e", 0.208, 0.0077, 0.2609], ["O", "4e", 0.2645, 0.7162, 0.0266], ["O", "4e", 0.3146, 0.2363, 0.0284]], "relaxed_in": "r²SCAN+U (U = 2.3 eV on Co and 3 eV on W)", "starting_structure": "a measured one from the Crystallography Open Database", "slab": {"atoms": 120, "thickness_A": 16.9, "surface_cell": {"a": 5.61, "b": 15.85, "gamma": 90.0}}}, "values": {"surface_energy_J_per_m2": 1.12, "ionisation_energy_eV": 5.94, "electron_affinity_eV": 3.29, "ionisation_energy_hse06_eV": 6.38, "electron_affinity_hse06_eV": 3.03, "gap_at_face_eV": 2.4, "filled_surface_states_above_valence_top_eV": 0.25, "tensile_surface_stress_averaged_over_directions_N_per_m": 0.4, "outer_atoms_move_out_from_slab_middle_A": {"O": -0.18}, "moment_within_spheres_of_topmost_atoms_μB": {"Co": 2.46}, "their_moment_within_spheres_in_the_crystal_μB": {"Co": 2.62}}, "ground_state": {"method": "r²SCAN+U", "program": "dft", "energy_above_hull_meV_per_atom": 0, "magnetic_order": "antiferromagnetic"}, "notes_on_the_results": {"notes": ["In HSE06 the crystal and the slab may have their open shells in different states, so its band edges are less sure.", "The cut breaks 22.5 Sr–O (2.54 to 3.10 Å) and 9.0 Co–O (2.09 to 2.10 Å) bonds per nm², besides 4.5 Sr–O (3.17 Å) contacts, for the two new faces together.", "In the slab's middle, the orbitals that have a U started from the crystal's own filling. Near its faces they went on from a thinner slab's, which had started from that too. The free atoms were slightly shaken. Some or all of the outer Co ions ended in another filling than the crystal's. The outer ions' other fillings weren't searched, and one may lie lower."]}, "run_times": {"this_property": ["The learned potential PET-OMat, first guess at the structure, which DFT may not use (40 atoms): 10 s on 4 vCPUs (Intel Xeon).", "The learned potential PET-OMat, screening and relaxations of candidate slabs, 5 runs: from 91 s (at most 96 atoms, 1 face) to 18 min (at most 200 atoms, 9 faces) on 16 vCPUs, summing to 26 min.", "r²SCAN+U relaxation in a fixed cell, 11 runs (spin-polarised): from 1.8 min (40 atoms, 40 k-points, 5 steps) to 12 min (80 atoms, 6 k-points, cell with vacuum, 9 steps) on 16 vCPUs (Intel Xeon), summing to 67 min.", "r²SCAN+U single point, 16 runs (spin-polarised): from 20 s (40 atoms, 45 k-points) to 10 min (120 atoms, 8 k-points, cell with vacuum) on 16 vCPUs (Intel Xeon), summing to 59 min.", "r²SCAN+U single point with band energies, 5 runs (spin-polarised): from 22 s (40 atoms, 18 k-points, bands at 1 k-point) to 25 min (120 atoms, 8 k-points, bands at 22 k-points, cell with vacuum) on 16 vCPUs, summing to 62 min.", "HSE06 single point with band energies (40 atoms, 18 k-points, bands at 3 k-points, spin-polarised): 2.0 min on 32 vCPUs (AMD EPYC).", "HSE06 single point, 3 runs (80 atoms, spin-polarised, cell with vacuum): from 97 min (3 k-points) to 6.1 h (6 k-points) on 32 vCPUs, summing to 14 h.", "HSE06 single point, with its SCF unconverged, 2 runs (80 atoms, spin-polarised, cell with vacuum): 13 min (3 k-points) and 14 min (6 k-points) on 32 vCPUs.", "HSE06 single point, unfinished (80 atoms, 6 k-points, spin-polarised, cell with vacuum): 8.3 h on 32 vCPUs (Intel Xeon).", "Together these used 773 vCPU-hours.", "These runs were for 4 cuts of its faces together."]}}